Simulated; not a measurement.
{"formula": "YbOCl", "space_group": "R-3m", "property": "orbital make-up of the electronic states", "method": {"name": "r²SCAN+rVV10, with Löwdin's projections of the states", "program": "our DFT code", "known_error": "In our tests on 61 crystals, our DFT code and VASP agreed within 0.05 eV on a centre and 1 point on a share nine times in ten, but another choice of orbitals often changes a share by 10 to 60% of itself, and typically moves a centre by 0.1 eV, or by 0.3 for an early metal's d and 0.7 for a metal's p."}, "notes": ["Our DFT code projects the states on free atoms' orbitals, made orthogonal by Löwdin's method, and our own script averages over energy, so counts and shares are approximate.", "A shell's centre is the mean energy of the middle 80% of its filled states, over all its element's atoms, and its marks are the means around their 10% and 90% points. Its count includes its share of the bonds, so a formally empty shell has one too.", "What a shell has below the lowest energy that is counted, as in the 2s bands of N, O and F, is left out, so its count can be short.", "Energies are from the valence-band top, and states are counted down to −12 eV. A shell may have gaps between its marks, so its centre is a mean and needn't be a level. Weight in a distant band can pull a mark far out, and the centre too.", "The shares of the highest filled and the lowest empty state are means over any states that are degenerate with them. Those within 0.3 eV can differ, since a flatter band nearby can outweigh that state.", "The rest of the states lies in shells that aren't named, such as most elements' outer s, or in no orbital, as between the atoms. Most metals' empty p shells aren't projected on, so their neighbours' counts and shares take in part of that weight.", "The d shell of Yb is wide enough to take in part of the neighbours' states, so its weight in the filled states can be too high.", "These states are calculated without spin–orbit coupling, which would split Yb 4f.", "The remaining notes are on the crystal's structure and ground state.", "r²SCAN binds trivalent Yb too weakly, by about 0.6 eV for each Yb atom beyond its usual error, and divalent YbCl₂ by 0.4, in our tests against measurement. It also puts Yb's filled 4f levels too high, which narrows the gap of a compound of divalent Yb or closes it.", "Beside the open 4f shell of trivalent Ce, Eu or Yb, the gap in r²SCAN+rVV10 usually opens at the 4f levels, and was 4 to 8 times too narrow in our tests on five oxides.", "r²SCAN+rVV10 can choose the wrong magnetic order, or give one to a crystal that really has none."], "caution": "The crystal's structure or ground state is in some doubt; see the notes after the results.", "structure": {"cell": {"a": 3.71, "c": 27.546}, "sites": [["Yb", "6c", 0, 0, 0.1157], ["O", "6c", 0, 0, 0.1968], ["Cl", "6c", 0, 0, 0.3872]], "relaxed_in": "r²SCAN+rVV10", "starting_structure": "a calculated one from the Materials Project"}, "values": {"filled_shells": {"Yb 5d": {"electrons_per_atom": 1.2, "centre_eV": -2.97, "lower_mark_eV": -4.0, "upper_mark_eV": -1.5}, "Yb 4f": {"electrons_per_atom": 13.1, "centre_eV": -1.58, "lower_mark_eV": -2.6, "upper_mark_eV": -0.6}, "O 2p": {"electrons_per_atom": 4.9, "centre_eV": -2.43, "lower_mark_eV": -3.8, "upper_mark_eV": -0.8}, "Cl 3p": {"electrons_per_atom": 5.3, "centre_eV": -2.17, "lower_mark_eV": -3.4, "upper_mark_eV": -1.0}}, "shares_within_0.3_eV_of_the_valence_band_top_percent": {"Yb 4f": 54, "O 2p": 30, "Cl 3p": 14, "Yb 5d": 1, "the rest": 2}, "shares_within_0.3_eV_of_the_conduction_band_bottom_percent": {"Yb 4f": 90, "O 2p": 5, "Cl 3p": 3, "Yb 5d": 1, "the rest": 1}, "shares_of_the_highest_filled_state_percent": {"Yb 4f": 45, "O 2p": 38, "Cl 3p": 14, "the rest": 3}, "shares_of_the_lowest_empty_state_percent": {"Yb 4f": 96, "Cl 3p": 2, "the rest": 1}, "other_spins_edge_below_the_valence_band_top_eV": 0.4, "other_spins_edge_above_the_conduction_band_bottom_eV": 4.02, "top_and_bottom_have_opposite_spins": false}, "ground_state": {"method": "r²SCAN+rVV10", "program": "our DFT code", "energy_above_hull_meV_per_atom": 0, "magnetic_order": "ferromagnetic", "kind_of_order_is_decided_in_this_method": false}, "notes_on_the_results": {"notes": ["The remaining notes are on the crystal's structure and ground state.", "Only estimates put some other structures of this formula higher, so one may still be lower. They rest partly on a stored DFT result in our DFT code's r²SCAN, shifted by a fit to the scale of our DFT code's r²SCAN+rVV10, and partly on a structure that a learned potential relaxed, and DFT didn't.", "The magnetic order is undecided, since the lowest states are too close to rank with confidence.", "The gap depends on the order: in r²SCAN+rVV10 and on the same k-points, another state, with opposed spins and no net moment, has a gap that is 0.08 eV wider."]}, "run_times": {"this_property": ["Our DFT code, r²SCAN+rVV10 single point with density of states (6 atoms, 9×9×9 k-mesh, 17×17×17 k-mesh for the density of states, spin-polarised): 32 s on 16 vCPUs (AMD EPYC)."]}}